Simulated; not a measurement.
{"formula": "Sr3YCrO6", "space_group": "R-3c", "property": "band gap", "method": {"name": "HSE06, without phonons or spin–orbit coupling", "program": "dft", "known_error": "In our tests on 44 magnetic insulators of 3d metals, HSE06 missed the measured gap, mostly an edge of absorption, by 0.7 eV on average, and was usually too wide."}, "notes": ["Excitations within a partly filled d shell can absorb light far below this gap.", "Coordinates of k are in the reciprocal axes of the conventional cell.", "The remaining notes are on the crystal's structure and ground state.", "r²SCAN+U can choose the wrong magnetic order, or give one to a crystal that really has none."], "values": {"band_gap_eV": 4.67, "gap_type": "indirect", "valence_top_at": "zone-boundary point k = (0, 1, 0.5)", "conduction_bottom_at": "zone-boundary point k = (0.5, 0, 0.5)", "least_direct_gap_eV": 4.72, "least_direct_gap_at": "zone-boundary point k = (0.5, 0, 0.5)", "sizes_of_the_largest_moments_within_atomic_spheres_μB": {"Cr": 2.46}}, "structure": {"cell": {"a": 9.762, "c": 11.304}, "sites": [["Sr", "18e", 0.3664, 0, 0.25], ["Y", "6a", 0, 0, 0.25], ["Cr", "6b", 0, 0, 0], ["O", "36f", 0.021, 0.1746, 0.3906]], "relaxed_in": "r²SCAN+U (U = 1 eV on Cr)", "starting_structure": "a guess, made by putting other elements into a known structure and scaling its cell"}, "ground_state": {"method": "r²SCAN+U", "program": "dft", "energy_above_hull_meV_per_atom": 0, "band_gap_eV": 3.38, "magnetic_order": "antiferromagnetic"}, "run_times": {"this_property": ["HSE06 single point with band energies (22 atoms, 3×3×3 k-mesh, bands at 3 k-points, spin-polarised): 51 s on 16 vCPUs (AMD EPYC)."]}}